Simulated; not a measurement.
{"material": "GaSe-type InS on ZrSe₂, parallel", "series": ["One layer on ZrSe₂, parallel, on a common lattice: the upper layer changes", "GaSe-type InS on one layer, parallel, on a common lattice: the lower layer changes"], "method": "Plane-wave PAW DFT in VASP, with static nuclei and a dipole correction, for a free-standing stack. It's relaxed in r²SCAN+rVV10 at 380 eV and 12×12 k-points, and again in each of rev-vdW-DF2, optB86b-vdW and LDA, on that method's own lattice. The layers are strained to one lattice, at which their tensions cancel, so there is no moiré. HSE06-D3(BJ) gives single points on the r²SCAN+rVV10 structures, at 350 eV and 9×9 k-points. Levels are generalised Kohn–Sham ones, on the mesh and the lines of symmetry, or for HSE06 on its mesh and at the main method's edges and valleys. Spin–orbit coupling is left out unless it's named, and starts with spin were tried in r²SCAN+rVV10. Each layer's type of structure is assumed, and it may never have been made in that form. The whole upper layer is shifted along the cell's long diagonal, and at each shift only its mean place in the plane is held. Each stacking keeps its symmetry, which in the hollows is threefold. Barriers and stresses are read from a Fourier series through those energies and slopes. Real bilayers switch by moving their walls, so the barrier gives no coercive field. The FFT grids are set by hand, so that compared runs share them, and VASP warns wherever one is under its accurate size.", "definitions": "In the eclipsed stacking the facing anions lie over each other, and the hollow ones are a third and two thirds of the cell's long diagonal from it. A stacking's letters are its planes' sites from the bottom, with capitals for the anions and a space between layers. Two layers are parallel if the sites run the same way from the first plane of each to its second. The binding energy is against the layers alone on the same lattice, per area of one interface, and a spacing is between the facing planes of atoms. The potential's step is the electrostatic potential in the vacuum above less that below, and so is positive where the dipole points up. An electron's vacuum level is that much higher below than above. The polarisation is the dipole per area, which is ε₀ times the step. The moved electrons are those that cross the middle of a gap as the layers are put together.", "known_errors": ["Against measurements, r²SCAN+rVV10's mean absolute error, as a share of their mean, is 16% for the steps of BN's and four dichalcogenides' parallel stacks of 2 to 6 layers (chiefly Wang et al., arXiv:2108.07659, and Cao et al., arXiv:2407.20303; 14 values, mostly too low; 18% in changes between like cases, with 13 of 16 the right way; mark met); 2.8% for a BN bilayer's steps up to 1.7 GPa (arXiv:2609.30491; 5 values, mostly too high; 13% in changes between like cases, with 10 of 10 the right way; mark met); 6% for the splittings at K between the layers of WSe₂ (2 values; 36% in changes between like cases, with 1 of 1 the right way; mark met); 7% for bilayers' shear modes (10 values, mostly too low; 29% in changes between like cases, with 4 of 4 the right way; mark met); 6% for their breathing modes (7 values, mostly too low; 48% in changes between like cases, with 5 of 5 the right way; mark met); 51% for a shear wall's width in WS₂ (Weston et al., arXiv:1911.12664, who don't define it; 1 value, too high; mark missed); 0.3% for hexagonal layers' lattice constants, against their bulk crystals' (11 values, mostly too high; 2.2% in changes between like cases, with 53 of 53 the right way; mark met); 1.6% for the distances between layers' middles, against their bulk crystals' (13 values, mostly too high; 3.4% in changes between like cases, with 67 of 67 the right way; mark met). The marks are our own, and were set beforehand.", "Barriers and binding energies weren't checked against measurements. In an early sample of these bilayers, the bridge's energy differs from the RPA's by 6% (40 cases, and 30% at worst) in r²SCAN+rVV10, and by 77% (40 cases, mostly above, and 124% at worst) in HSE06-D3(BJ). Neither the RPA nor HSE06-D3(BJ) has its own spacings, on which that energy depends steeply.", "The LDA has no long-range dispersion. Its binding energies in an early sample of bilayers differ from r²SCAN+rVV10's by 34% (144 cases, mostly below, and 50% at worst).", "In an early sample, Quantum ESPRESSO differs from VASP by 7% (47 cases, mostly below, and at worst −9.9 against +1.9 mV) in the step, and 11% (56 cases, mostly below, and 18% at worst) in the bridge's energy. Each such percentage is the sum of the differences' sizes over the sum of the values'. A later case can differ by more than the sample's worst.", "A Janus layer's own step differs between the codes through Quantum ESPRESSO's potentials, which were made for PBE. In one MoSSe layer its step is 11% under VASP's with PseudoDojo's and 5% over with SG15's, while harder potentials move VASP's by under 2%.", "Band edges and gaps weren't checked against measurements. These methods' gaps, HSE06's included, are usually under a free layer's quasiparticle gap."], "layers_from_the_bottom": [{"layer": "ZrSe₂", "structure": "octahedral (T)", "r²SCAN+rVV10": {"own_lattice_constant_A": 3.791, "strain_percent": 0.86, "size_of_its_own_step_V": 0.0}}, {"layer": "GaSe-type InS", "structure": "of GaSe's type", "r²SCAN+rVV10": {"own_lattice_constant_A": 3.856, "strain_percent": -0.83, "size_of_its_own_step_V": 0.0}}], "symmetry": "The two hollow stackings aren't related by symmetry, so they can differ in energy, and their dipoles needn't be opposite.", "lattice_constant_A": {"r²SCAN+rVV10": 3.824, "rev-vdW-DF2": 3.823, "optB86b-vdW": 3.814, "LDA": 3.757}, "binding_energy_in_the_lower_hollow_meV_per_A2": {"r²SCAN+rVV10": 16.14, "LDA": 11.95}, "stackings": {"first hollow": {"sites": "AbC AbbA", "spacing_A": {"r²SCAN+rVV10": 3.038, "rev-vdW-DF2": 2.934, "optB86b-vdW": 2.943, "LDA": 2.777}, "potential's_step_mV": {"r²SCAN+rVV10": -2.7, "rev-vdW-DF2": -25.1, "optB86b-vdW": -19.5, "LDA": -11.1, "HSE06-D3(BJ)": -14.3}, "upward_force_left_on_the_upper_layer_eV_per_A_per_cell": {"HSE06-D3(BJ)": -0.101}, "electrons_moved_up_1e12_per_cm2": {"r²SCAN+rVV10": [0.45]}, "shear_mode_of_rigid_layers_per_cm": {"r²SCAN+rVV10": 15.9, "rev-vdW-DF2": 16.9, "optB86b-vdW": 16.7, "LDA": 18.7}, "breathing_mode_of_rigid_layers_per_cm": {"r²SCAN+rVV10": 28.6, "rev-vdW-DF2": 29.6, "optB86b-vdW": 29.4, "LDA": 32.2}, "gap_eV": {"r²SCAN+rVV10": 0.932, "rev-vdW-DF2": 0.571, "rev-vdW-DF2 with spin–orbit coupling": 0.415, "optB86b-vdW": 0.556, "LDA": 0.399, "HSE06": 1.3}, "valence_and_conduction_edges_against_the_vacuum_above_eV": {"r²SCAN+rVV10": [-6.09, -5.158], "rev-vdW-DF2": [-5.917, -5.347], "rev-vdW-DF2 with spin–orbit coupling": [-5.76, -5.344], "optB86b-vdW": [-5.861, -5.305], "LDA": [-5.824, -5.425], "HSE06": [-6.299, -5.0]}, "their_places": {"r²SCAN+rVV10": ["Γ, with 100% and 0% on the layers from the bottom", "M, with 99% and 1% on the layers from the bottom"], "rev-vdW-DF2 with spin–orbit coupling": ["Γ, with 100% and 0% on the layers from the bottom", "M, with 98% and 2% on the layers from the bottom"], "HSE06": ["Γ, with 100% and 0% on the layers from the bottom", "M, with 99% and 1% on the layers from the bottom"]}}, "second hollow": {"sites": "AbC BccB", "energy_over_the_first_hollow_meV_per_cell": {"r²SCAN+rVV10": 13.57, "optB86b-vdW": 20.5, "LDA": 28.37, "HSE06-D3(BJ)": 25.54}, "spacing_A": {"r²SCAN+rVV10": 3.155, "rev-vdW-DF2": 3.081, "optB86b-vdW": 3.082, "LDA": 2.964}, "potential's_step_mV": {"r²SCAN+rVV10": -38.5, "rev-vdW-DF2": -53.7, "optB86b-vdW": -51.9, "LDA": -48.4, "HSE06-D3(BJ)": -43.4}, "upward_force_left_on_the_upper_layer_eV_per_A_per_cell": {"HSE06-D3(BJ)": -0.098}, "electrons_moved_up_1e12_per_cm2": {"r²SCAN+rVV10": [0.97]}, "shear_mode_of_rigid_layers_per_cm": {"r²SCAN+rVV10": 12.1, "rev-vdW-DF2": 11.5, "optB86b-vdW": 11.6, "LDA": 11.1}, "breathing_mode_of_rigid_layers_per_cm": {"r²SCAN+rVV10": 28.5, "rev-vdW-DF2": 29.0, "optB86b-vdW": 29.0, "LDA": 30.1}, "gap_eV": {"r²SCAN+rVV10": 0.934, "rev-vdW-DF2": 0.574, "rev-vdW-DF2 with spin–orbit coupling": 0.419, "optB86b-vdW": 0.559, "LDA": 0.404, "HSE06": 1.304}, "valence_and_conduction_edges_against_the_vacuum_above_eV": {"r²SCAN+rVV10": [-6.112, -5.178], "rev-vdW-DF2": [-5.928, -5.354], "rev-vdW-DF2 with spin–orbit coupling": [-5.77, -5.351], "optB86b-vdW": [-5.876, -5.317], "LDA": [-5.834, -5.43], "HSE06": [-6.316, -5.012]}, "their_places": {"r²SCAN+rVV10": ["Γ, with 100% and 0% on the layers from the bottom", "M, with 99% and 1% on the layers from the bottom"], "rev-vdW-DF2 with spin–orbit coupling": ["Γ, with 100% and 0% on the layers from the bottom", "M, with 99% and 1% on the layers from the bottom"], "HSE06": ["Γ, with 100% and 0% on the layers from the bottom", "M, with 99% and 1% on the layers from the bottom"]}}, "bridge": {"sites": "midway between the hollows", "energy_over_the_first_hollow_meV_per_cell": {"r²SCAN+rVV10": 22.37, "LDA": 31.05, "HSE06-D3(BJ)": 36.91}, "spacing_A": {"r²SCAN+rVV10": 3.208, "LDA": 2.985}, "potential's_step_mV": {"r²SCAN+rVV10": 3.0, "LDA": 6.6, "HSE06-D3(BJ)": -6.1}, "upward_force_left_on_the_upper_layer_eV_per_A_per_cell": {"HSE06-D3(BJ)": -0.096}}, "eclipsed": {"sites": "AbC CaaC", "energy_over_the_first_hollow_meV_per_cell": {"r²SCAN+rVV10": 81.27, "optB86b-vdW": 86.81, "LDA": 80.73, "HSE06-D3(BJ)": 129.39}, "spacing_A": {"r²SCAN+rVV10": 3.714, "rev-vdW-DF2": 3.605, "optB86b-vdW": 3.603, "LDA": 3.508}, "potential's_step_mV": {"r²SCAN+rVV10": 76.4, "rev-vdW-DF2": 75.5, "optB86b-vdW": 76.7, "LDA": 115.1, "HSE06-D3(BJ)": 65.2}, "upward_force_left_on_the_upper_layer_eV_per_A_per_cell": {"HSE06-D3(BJ)": -0.085}}}, "sliding_between_the_hollows": {"change_in_the_step_from_the_first_to_the_second_mV": {"r²SCAN+rVV10": -35.8, "rev-vdW-DF2": -28.6, "optB86b-vdW": -32.4, "LDA": -37.3, "HSE06-D3(BJ)": -29.1}, "half_the_change_in_polarisation_pC_per_m": {"r²SCAN+rVV10": 0.159, "rev-vdW-DF2": 0.127, "optB86b-vdW": 0.143, "LDA": 0.165, "HSE06-D3(BJ)": 0.129}, "methods_agree_on_that_change's_sign": "yes", "methods_agree_on_the_lower_hollow": "yes", "barrier_from_the_lower_hollow_meV_per_cell": {"r²SCAN+rVV10": 22.82, "LDA": 33.28}, "barrier_from_the_lower_hollow_meV_per_A2": {"r²SCAN+rVV10": 1.802, "LDA": 2.723}, "barrier_from_the_higher_hollow_meV_per_cell": {"r²SCAN+rVV10": 9.25, "LDA": 4.91}, "largest_shear_stress_out_of_the_lower_hollow_MPa": {"r²SCAN+rVV10": 379.0, "optB86b-vdW": 434.0, "LDA": 537.0}}, "r²SCAN+rVV10_along_the_long_diagonal": {"shift_from_the_eclipsed_stacking_A": [0.0, 1.104, 2.208, 2.76, 3.312, 3.864, 4.416, 5.519], "energy_meV_per_cell": [81.27, 52.42, 0.0, 11.56, 22.37, 19.67, 13.57, 53.78], "spacing_A": [3.714, 3.434, 3.038, 3.121, 3.208, 3.198, 3.155, 3.451], "potential's_step_mV": [76.4, 54.1, -2.7, 7.2, 3.0, -20.4, -38.5, 40.8]}, "r²SCAN+rVV10_structure_in_the_first_hollow": {"cell_A": [[3.3116, -1.912, 0.0], [3.3116, 1.912, 0.0], [0.0, 0.0, 26.0]], "fractional_positions": {"Se": "0.0000 0.0000 0.2816; 0.6667 0.6667 0.4011", "Zr": "0.3333 0.3333 0.3413", "S": "0.0000 0.0000 0.5180; 0.0000 0.0000 0.7177", "In": "0.3333 0.3333 0.5641; 0.3333 0.3333 0.6715"}}, "run_times": ["r²SCAN+rVV10 relaxation in VASP, 15 runs (3 to 7 atoms): 68 to 908 s each on 8 vCPUs (AMD EPYC, Intel Xeon).", "r²SCAN+rVV10 relaxation in VASP, 5 runs (7 atoms): 588 to 1,103 s each on 16 vCPUs (AMD EPYC, Intel Xeon).", "r²SCAN+rVV10 single point and bands in VASP, 2 runs (7 atoms): 298 to 299 s each on 16 vCPUs (AMD EPYC).", "r²SCAN+rVV10 single points in VASP, 2 runs (7 atoms): 605 to 797 s each on 8 vCPUs (AMD EPYC, Intel Xeon).", "rev-vdW-DF2 relaxation in VASP, 18 runs (3 to 7 atoms): 29 to 728 s each on 8 vCPUs (AMD EPYC, Intel Xeon).", "rev-vdW-DF2 single point and bands in VASP, 2 runs (7 atoms): 259 to 415 s each on 8 vCPUs (AMD EPYC).", "rev-vdW-DF2 single point and bands with spin–orbit coupling in VASP, 2 runs (7 atoms): 623 to 726 s each on 16 vCPUs (AMD EPYC).", "rev-vdW-DF2 single points in VASP, 2 runs (7 atoms): 339 to 526 s each on 8 vCPUs (AMD EPYC).", "optB86b-vdW relaxation in VASP, 18 runs (3 to 7 atoms): 31 to 699 s each on 8 vCPUs (AMD EPYC, Intel Xeon).", "optB86b-vdW single point and bands in VASP, 2 runs (7 atoms): 178 to 212 s each on 8 vCPUs (AMD EPYC, Intel Xeon).", "optB86b-vdW single points in VASP, 2 runs (7 atoms): 189 to 196 s each on 8 vCPUs (AMD EPYC).", "LDA relaxation in VASP, 18 runs (3 to 7 atoms): 28 to 824 s each on 8 vCPUs (AMD EPYC, Intel Xeon).", "LDA single point and bands in VASP, 2 runs (7 atoms): 316 to 317 s each on 8 vCPUs (AMD EPYC).", "LDA single points in VASP, 2 runs (7 atoms): 298 to 308 s each on 8 vCPUs (AMD EPYC).", "HSE06-D3(BJ) single point in VASP, 4 runs (7 atoms): 701 to 2,231 s each on 32 vCPUs (AMD EPYC, Intel Xeon).", "r²SCAN+rVV10 single points with spin in VASP, 2 runs (7 atoms): 380 to 386 s each on 8 vCPUs (AMD EPYC).", "r²SCAN+rVV10 single points of the layers, together and alone, in VASP, 2 runs (7 atoms): 245 to 464 s each on 8 vCPUs (AMD EPYC, Intel Xeon).", "r²SCAN+rVV10 relaxation in VASP (7 atoms): 496 s on 32 vCPUs (AMD EPYC)."]}